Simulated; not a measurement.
{"formula": "Cs2U(PO4)2", "space_group": "P-3m1", "property": "effective masses", "method": {"name": "r²SCAN+U without spin–orbit coupling or phonons, as the bare bands' conductivity masses, averaged over each edge's carriers at 300 K", "program": "The DFT code and BoltzTraP2 26.3.1"}, "notes": ["A carrier's mass is the harmonic mean over directions.", "The distance to the next band is the least at one k-point, among the states within 0.1 eV of the edge.", "The masses are averaged over magnetic domains.", "A density-of-states mass is that of one band with both spins which would hold as many carriers.", "The moments are held in their order, which a real crystal may have lost at 300 K. Another order, even of nearly the same energy, can halve or double a heavy mass.", "Values are capped at 50 mₑ. A heavier mass is only rough, and the interpolation's noise can make it far too light.", "These masses can depend strongly on the U, and with the same U two codes differed by a quarter in one of our tests. Real carriers in such a crystal may hop as small polarons, which are left out.", "In reality an actinide's 5f bands are much changed by spin–orbit coupling and by correlation, which are left out, so the figures for any edge that is made of them are only a rough guide.", "The remaining notes are on the crystal's structure and ground state.", "The ground state's moments on uranium are the spins alone, without the orbital moments that spin–orbit coupling brings. The real moments on uranium, and their order, may be quite different, or they may vanish.", "In our tests on UO₂, CeO₂ and CeF₃, the gap in r²SCAN+U was about 1 to 3 eV too narrow (against the measured gaps in Chen and Kaltsoyannis, J. Phys. Chem. C 126, 11426, 2022; Lukens et al., Chemical Science, 2023; and Itoh et al., Journal of Luminescence, 2009).", "r²SCAN+U can choose the wrong magnetic order, or give one to a crystal that really has none."], "caution": "Some of these results are doubtful; see the notes after them.", "structure": {"cell": {"a": 5.689, "c": 9.5}, "sites": [["Cs", "2d", "1/3", "2/3", 0.3362], ["U", "1a", 0, 0, 0], ["P", "2d", "1/3", "2/3", 0.8054], ["O", "2d", "1/3", "2/3", 0.6466], ["O", "6i", 0.186, 0.814, 0.8629]], "relaxed_in": "r²SCAN+U (U = 1 eV on uranium)", "starting_structure": "a guess, made by putting other elements into another crystal's structure, and relaxing or resizing it with learned potentials"}, "values": {"electron_mass_mₑ": 11, "electron_masses_by_direction_mₑ": {"in the ab plane": 7.7, "along c": "over 50"}, "electron_density_of_states_mass_mₑ": 11, "effective_density_of_conduction_states_at_300_K_per_cm3": 8.7e+20, "conduction_bottom_at": "L", "distance_to_the_next_conduction_band_of_its_spin_eV": 0.01, "distance_to_the_conduction_bottom_of_the_other_spin_eV": 0.76, "hole_mass_mₑ": 9.7, "hole_masses_by_direction_mₑ": {"in the ab plane": 6.5, "along c": "over 50"}, "hole_density_of_states_mass_mₑ": 5.1, "effective_density_of_valence_states_at_300_K_per_cm3": 2.9e+20, "valence_top_at": "L", "distance_to_the_next_valence_band_of_its_spin_eV": 0.23, "distance_to_the_valence_top_of_the_other_spin_eV": 2.01}, "ground_state": {"method": "r²SCAN+U", "program": "dft", "energy_above_hull_meV_per_atom": 0, "magnetic_order": "ferromagnetic", "kind_of_order_is_decided_in_this_method": false}, "notes_on_the_results": {"notes": ["Electrons, whose edge lies at L: 7.68 mₑ in the ab plane and 570 along c, with a harmonic mean of 11.4. Their density-of-states mass, that of one band with both spins which would hold as many carriers as all their valleys do, is 10.7 mₑ. At the edge's own wavevector, the next band of its spin lies 0.20 eV higher. Among the states within 0.1 eV of the edge, that vertical distance falls to about 0.01 eV. The other spin's edge lies about 0.76 eV higher.", "Holes, whose edge lies at L: 6.53 mₑ in the ab plane and 310 along c, with a harmonic mean of 9.70. Their density-of-states mass, that of one band with both spins which would hold as many carriers as all their valleys do, is 5.09 mₑ. At the edge's own wavevector, the next band of its spin lies 0.43 eV lower. Among the states within 0.1 eV of the edge, that vertical distance falls to about 0.23 eV. The other spin's edge lies about 2.01 eV lower.", "The gap of these bands, 1.88 eV, is well under HSE06's, 3.33, so their edges may be other states than the real ones, or have other shapes.", "The remaining notes are on the crystal's structure and ground state.", "The magnetic order is undecided, since the lowest states are too close to rank with confidence.", "An order of the f orbitals strains the crystal by up to 0.6% and shifts atoms by up to 0.02 Å, which is averaged out in the structure that is given."], "on_the_method": {"known_error": "We have no test on magnets or on bands as narrow as its electrons' and holes', whose masses depend strongly on the functional and the U, and whose real carriers often hop as small polarons."}}, "run_times": {"this_property": ["r²SCAN+U single point with band energies, 4 runs (13 atoms, 160 k-points, spin-polarised): from 33 s (bands at 297 k-points) to 55 s (bands at 320 k-points) on 16 vCPUs, summing to 2.8 min.", "BoltzTraP2, band interpolation and Boltzmann transport (13 atoms, 5 bands, 310 irreducible k-points): 4 s on 4 vCPUs (AMD EPYC).", "Together these used 45 vCPU-minutes."]}}